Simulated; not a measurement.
{"formula": "BaAuAs2", "space_group": "Cmcm", "property": "relaxed structure and formation energy", "method": {"name": "r²SCAN+rVV10", "program": "dft"}, "notes": ["The values with spin–orbit coupling rest on a further run, with no atom moved. All the others leave it out.", "The hull is built from a list of measured and predicted phases of these elements, in the same method. Most of those were relaxed by a learned potential and then loosely by DFT, which in a few left the potential's cell as it was.", "In our tests the cohesive energies of 22 transition metals missed by 0.4 eV per atom on average, and a compound carries its elements' errors in proportion.", "The states at the Fermi level are averaged over about 0.1 eV.", "A label such as As1 counts that element's sites, in the structure's order.", "The formation energy is relative to bcc Ba, fcc Au and grey As.", "Our list of phases has no other structure of this formula, so none was compared."], "structure": {"cell": {"a": 4.79, "b": 17.317, "c": 4.766}, "sites": [["Ba", "4c", 0, 0.1052, 0.25], ["Au", "4c", 0, 0.3165, 0.25], ["As", "4c", 0, 0.4691, 0.25], ["As", "4c", 0, 0.75, 0.25]], "relaxed_in": "r²SCAN+rVV10", "before_relaxation": {"source": "a calculated one from the Alexandria database", "space_group": "P2_1/m", "cell": {"a": 4.908, "b": 4.724, "c": 9.186, "beta": 104.56}, "sites": [["Ba", "2e", 0.1078, 0.25, 0.2121], ["Au", "2e", 0.3096, 0.25, 0.6384], ["As", "2e", 0.5163, 0.25, 0.9376], ["As", "2e", 0.7499, 0.25, 0.5021]]}}, "values": {"formation_energy_eV_per_atom": -0.772, "energy_above_hull_meV_per_atom": 48, "cohesive_energy_eV_per_atom": 3.81, "band_gap_eV": 0.0, "states_at_fermi_level_per_eV_per_atom": 0.37, "unenhanced_sommerfeld_coefficient_mJ_per_K2_per_mol_of_atoms": 0.86, "density_g_per_cm3": 8.13, "volume_Å3_per_atom": 24.71, "magnetic_order": "none", "formation_energy_with_spin_orbit_eV_per_atom": -0.78, "band_gap_with_spin_orbit_eV": 0.0, "states_at_fermi_level_with_spin_orbit_per_eV_per_atom": 0.36, "dimensions_of_bonding": 3, "is_polar": false, "nearest_neighbours_Å": {"As–As": 2.61, "Au–As": 2.64, "Ba–As": 3.36}, "neighbours": {"Ba": "10 As at 3.36 to 3.62 Å", "Au": "5 As (1 at 2.64, 2 at 2.65 and 2 at 2.66 Å) [distorted AuAs₅ square pyramid]", "As1": "2 As at 2.61 Å, 1 Au at 2.64 Å and 6 Ba (2 at 3.36 and 4 at 3.62 Å)", "As2": "4 Au (2 at 2.65 and 2 at 2.66 Å) and 4 Ba (2 at 3.46 and 2 at 3.47 Å)"}, "shortest_distances_of_other_pairs_Å": {"Ba–Au": 3.64}, "lowest_mixture_of_other_formulas": [{"formula": "BaAuAs", "space_group": "P6_3/mmc", "share_of_atoms": 0.45, "formation_energy_eV_per_atom": -1.08, "structure_is_from": "the Materials Project"}, {"formula": "BaAu2As4", "space_group": "Fddd", "share_of_atoms": 0.35, "formation_energy_eV_per_atom": -0.498, "structure_is_by_analogy": true}, {"formula": "BaAs3", "space_group": "C2/m", "share_of_atoms": 0.2, "formation_energy_eV_per_atom": -0.795, "structure_is_from": "the Materials Project"}], "energy_above_that_mixture_meV_per_atom": 48}, "notes_on_the_results": {"notes": ["DFT reaches this structure both by itself and after a learned potential has taken the relaxation's first steps. No distortion of lower symmetry was looked for, except any that an order of spins or orbitals brings, so the crystal may be unstable against one.", "The crystal's relaxation began in space group P2_1/m with 8 atoms in the primitive cell, and ended within 0.03 Å of the higher symmetry of space group Cmcm.", "Through its 10 As, Ba shares faces with 6 Ba and 5 Au, edges with 8 Ba, and corners with 4 Ba and 6 Au. Through its 5 As, Au shares faces with 5 Ba, edges with 4 Au, and corners with 6 Ba and 4 Au (Au–As–Au 128 to 129°).", "No moments survive from a start with parallel spins."], "on_the_method": {"known_error": "On compounds with a large volume per atom in our tests, it missed measured formation enthalpies by 0.06 eV per atom and volumes by 1.7% on average. Its competing phases and elements may have used any of our builds. Put on one zero, their energies agreed within 0.13 meV per atom in nine of ten, but about one magnetic run in fifty ended in another state."}}, "run_times": {"relaxation_and_ground_state": ["The learned potential PET-MAD, first guess at the structure, which DFT may not use (8 atoms): 9 s on 4 vCPUs (AMD EPYC).", "r²SCAN+rVV10 single point, 3 runs (8 atoms): from 16 s (48 k-points, spin-polarised) to 16 s (196 k-points, light settings) on 4 vCPUs (AMD EPYC), summing to 48 s.", "r²SCAN+rVV10 single point (8 atoms, 196 k-points, spin-polarised, light settings): 7 s on 16 vCPUs (AMD EPYC).", "r²SCAN+rVV10 relaxation, 4 runs (8 atoms): from 8 s (72 k-points, 6 steps) to 35 s (504 k-points, 6 steps) on 16 vCPUs (AMD EPYC), summing to 82 s.", "r²SCAN+rVV10 single point with band energies (8 atoms, 216 k-points, bands at 326 k-points): 13 s on 16 vCPUs (AMD EPYC).", "r²SCAN+rVV10 single point with density of states (8 atoms, 96 k-points, 768-point k-mesh for the density of states): 10 s on 16 vCPUs (AMD EPYC).", "r²SCAN+rVV10+SOC single point with density of states (8 atoms, 96 k-points, 768-point k-mesh for the density of states): 39 s on 16 vCPUs (AMD EPYC).", "Together these used 44 vCPU-minutes."]}}